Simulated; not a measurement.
{"formula": "La2Ga4Al3", "space_group": "Cmce", "property": "electric field gradients and quadrupole couplings", "method": {"name": "r²SCAN", "program": "dft", "known_error": "In our tests on 74 crystals, 83 quadrupole couplings of various elements lay typically 10% from the measured ones, and within 25% four times in five, though small ones can be far off."}, "notes": ["The gradients are for atoms at rest. Vzz is the tensor's principal value of largest size. A coupling is the size of eQVzz/h, for the isotope's tabulated quadrupole moment Q (Stone, IAEA, INDC(NDS)-0833, 2021). A site's number counts its element's sites in the structure's order."], "caution": "Some of these results are doubtful; see the notes after them.", "values": {"sites": {"La": {"Vzz_1e21_V_per_m2": 3.66, "asymmetry": 0.13, "isotope": "139La", "quadrupole_coupling_size_MHz": 18.2, "highest_NQR_line_MHz": 3.9}, "Ga1": {"Vzz_1e21_V_per_m2": 6.72, "asymmetry": 0.14, "isotope": "69Ga", "quadrupole_coupling_size_MHz": 27.8, "highest_NQR_line_MHz": 13.9}, "Ga2": {"Vzz_1e21_V_per_m2": 3.91, "asymmetry": 0.62, "isotope": "69Ga", "quadrupole_coupling_size_MHz": 16.2, "highest_NQR_line_MHz": 8.58}, "Al1": {"Vzz_1e21_V_per_m2": 1.87, "asymmetry": 0.03, "Vzz_axis": "at 87° to its shortest bond (to Ga)", "isotope": "27Al", "quadrupole_coupling_size_MHz": 6.64, "highest_NQR_line_MHz": 1.99}, "Al2": {"Vzz_1e21_V_per_m2": -1.68, "asymmetry": 0.23, "Vzz_axis": "along b (towards a neighbouring Ga)", "isotope": "27Al", "quadrupole_coupling_size_MHz": 5.96, "highest_NQR_line_MHz": 1.77}}}, "structure": {"cell": {"a": 5.931, "b": 15.744, "c": 8.009}, "sites": [["La", "8f", 0, 0.1137, 0.4125], ["Ga", "8e", 0.25, 0.4464, 0.25], ["Ga", "8f", 0, 0.1825, 0.0338], ["Al", "4a", 0, 0, 0], ["Al", "8e", 0.25, 0.2826, 0.25]], "relaxed_in": "r²SCAN", "starting_structure": "a calculated one from the Alexandria database"}, "ground_state": {"method": "r²SCAN", "program": "dft", "energy_above_hull_meV_per_atom": 88, "magnetic_order": "none"}, "notes_on_the_results": {"notes": ["By Löwdin's projections, Al1's p orbital along the axis of Vzz holds 0.63 electrons, and the two across it 0.71 each on average; Al2's p orbital along the axis of Vzz holds 0.73 electrons, and the two across it 0.66 each on average. These counts move charge from anions to cations, so they compare only between sites with like neighbours, and to about 0.03 electron. In our tests an imbalance of under 0.2 electron followed the gradient poorly.", "At La, Ga1 and Ga2, a coarser mesh of k-points may change the gradient by up to a quarter, or by 0.04 × 10²¹ V/m² where it is small."]}, "run_times": {"this_property": ["r²SCAN single point with electric field gradients, 2 runs (18 atoms): 16 s (240 k-points) and 22 s (480 k-points) on 16 vCPUs (AMD EPYC).", "r²SCAN single point (18 atoms, 240 k-points): 17 s on 16 vCPUs (AMD EPYC).", "Together these used 15 vCPU-minutes."]}}